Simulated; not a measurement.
{"formula": "Mg2Co3Si", "space_group": "P6_3/mmc", "property": "optical response and colour of a metal", "method": {"name": "r²SCAN", "program": "dft", "known_error": "In our tests on 21 metals, its reflectance near 633 nm missed the measured one by 4 percentage points in the median, but by 19 to 28 in copper, TiN and AuAl₂, and in an earlier test by 38 in VN."}, "notes": ["The spectrum is that of independent particles, without local fields or spin–orbit coupling. The free electrons' damping isn't calculated, but taken as 0.1 eV. The transitions between bands are smeared by 0.1 eV, and their lifetimes, which would smooth peaks and dips, are left out.", "A reflectance is a flat surface's at normal incidence, and the colour is that of its mirror reflection in daylight. They and ε are means over polarisations. The film is free-standing and has that mean ε, and the sunlight is AM1.5G. The sphere is far smaller than the wavelength, and a value for a range is a mean over photon energy.", "These are the figures of the magnetic order that is given, and can change much with that order. The plasma energy and colour can be far off if the moments are false.", "The lowest plasmon is taken as the first energy at which ε₁ rises through zero with an ε₂ under 2, or under 5 if that zero is sharp. The strongest peak of energy loss can lie far higher. Over 8 eV ε₁ often grazes zero, so the plasmon can be many eV wide, and another zero could have counted. Its energy hasn't been tested against measurement.", "The remaining notes are on the crystal's structure and ground state.", "r²SCAN can give a metal moments that are too large, or that the real one lacks, and can choose the wrong order."], "values": {"unscreened_plasma_energy_of_free_electrons_eV": 2.41, "least_unscreened_plasma_energy_over_polarisations_eV": 2.34, "polarisation_of_plasmon_and_onset": "none, as they are those of the mean ε", "lowest_plasmon_eV": 17.32, "interband_onset_eV": null, "reflectance_percent": {"450 nm": 52, "550 nm": 56, "633 nm": 60, "650 nm": 61}, "permittivity_at_633_nm": {"ε1": -5.8, "ε2": 22}, "interband_ε2": {"0.5 eV": 58, "0.75 eV": 51, "1 eV": 53, "1.25 eV": 39, "1.5 eV": 34, "2 eV": 21, "3 eV": 12, "5 eV": 8.5}, "plasmonic_quality_−ε1/ε2_at_633_nm": 0.26, "colour_CIELAB": {"L*": 80, "a*": 1, "b*": 5, "C*": 5}, "sunlight_absorbed_by_an_opaque_piece_percent": 40, "daylight_through_a_10_nm_film_percent": 23, "width_of_hyperbolic_range_eV": 0.0, "absorption_of_a_small_sphere_in_water_um2_per_um3": {"400 to 700 nm": 16, "700 to 1350 nm": 4.0}, "mean_interband_ε2_from_800_to_2500_nm": 47}, "structure": {"cell": {"a": 4.872, "c": 7.718}, "sites": [["Mg", "4f", "1/3", "2/3", 0.0643], ["Co", "6h", 0.8291, 0.6582, 0.25], ["Si", "2a", 0, 0, 0]], "relaxed_in": "r²SCAN", "starting_structure": "a calculated one from the Alexandria database"}, "ground_state": {"method": "r²SCAN", "program": "dft", "energy_above_hull_meV_per_atom": 0, "magnetic_order": "antiferromagnetic"}, "notes_on_the_results": {"notes": ["The free electrons' plasma energy is 2.41 eV (2.4 across c and 2.3 along c). The mean ε₁ first rises through zero at 0.37 eV, but with an ε₂ of 78 that is too damped to count as a plasmon. The lowest zero that is sharp, or has little loss, is the plasmon at 17.32 eV.", "The mean ε₂ of the transitions between bands is already over 1 at 0.3 eV, the lowest energy that is looked at, so no onset is given. A clear window, in which it stays under 1 just above the plasmon, is looked for only where the plasmon lies under 5 eV.", "At 633 nm, depending on the polarisation, it reflects 58% across c and 65% along c, a contrast of 7 points.", "The absorption of a small sphere of it in water has no strong, clear peak between 0.5 and 5 eV, but rises to 59 μm² per μm³ by 5 eV. The sphere's plasmon needs ε₁ near −3.5 and a small ε₂.", "From 2.57 eV to 3.05 eV, ε₁ is negative for one polarisation and positive for another, and that is the widest of several such stretches. But to count as hyperbolic it has to be larger in size than ε₂ in both, and no such range is 0.05 eV wide. Within that stretch it comes nearest at 2.88 eV, where ε is 1.2 + 13i across c and −9.7 + 13i along c."]}, "run_times": {"this_property": ["r²SCAN single point with independent-particle optics (12 atoms, 700 k-points, 158 bands, k·p interpolation between the k-points, spin-polarised): 1.7 min on 16 vCPUs (Intel Xeon)."]}}